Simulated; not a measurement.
{"formula": "YCr2C2", "space_group": "Fddd", "property": "orbital make-up of the electronic states", "method": {"name": "r²SCAN, with Löwdin's projections of the states", "program": "our DFT code", "known_error": "In our tests on 61 crystals, our DFT code and VASP agreed within 0.05 eV on a centre and 1 point on a share nine times in ten, but another choice of orbitals often changes a share by 10 to 60% of itself, and typically moves a centre by 0.1 eV, or by 0.3 for an early metal's d and 0.7 for a metal's p."}, "notes": ["Our DFT code projects the states on free atoms' orbitals, made orthogonal by Löwdin's method, and our own script averages over energy, so counts and shares are approximate.", "A shell's centre is the mean energy of the middle 80% of its filled states, over all its element's atoms, and its marks are the means around their 10% and 90% points. Its count includes its share of the bonds, so a formally empty shell has one too.", "Energies are from the Fermi level, and states are counted down to −17 eV. A shell may have gaps between its marks, so its centre is a mean and needn't be a level. Weight in a distant band can pull a mark far out, and the centre too.", "Densities of states are of both spins, and are converged to about 5%, except beside narrow peaks and in dips. Those at the Fermi level are averaged over about 0.1 eV, so beside a steep edge they take in its tail.", "The rest of the states lies in shells that aren't named, such as most elements' outer s, or in no orbital, as between the atoms. Most metals' empty p shells aren't projected on, so their neighbours' counts and shares take in part of that weight.", "The d shell of Y is wide enough to take in part of the neighbours' states, so its weight in the filled states and at the Fermi level can be too high.", "The remaining notes are on the crystal's structure and ground state.", "r²SCAN puts the magnetic metals Cr, Fe and Co too low in energy beside many of their compounds, so one that has been made can seem unstable, most of all where that element is among its competing phases.", "r²SCAN can give a metal moments that are too large, or that the real one lacks, and can choose the wrong order."], "structure": {"origin_choice": 2, "cell": {"a": 6.462, "b": 8.605, "c": 8.746}, "sites": [["Y", "8a", 0.125, 0.125, 0.125], ["Cr", "16g", 0.125, 0.125, 0.4919], ["C", "16f", 0.125, 0.4194, 0.125]], "relaxed_in": "r²SCAN", "starting_structure": "a guess, made by putting other elements into a structure that a learned potential had relaxed, and scaling its cell"}, "values": {"filled_shells": {"Y 4d": {"electrons_per_atom": 2.0, "centre_eV": null, "lower_mark_eV": null, "upper_mark_eV": -0.5}, "Cr 3d": {"electrons_per_atom": 5.0, "centre_eV": -2.62, "lower_mark_eV": -6.2, "upper_mark_eV": -0.6}, "C 2p": {"electrons_per_atom": 3.3, "centre_eV": -3.98, "lower_mark_eV": -5.4, "upper_mark_eV": -2.3}}, "states_at_the_fermi_level_per_eV_per_atom": 0.37, "mean_states_per_eV_per_atom_in_ranges_from_the_fermi_level": {"−1.5 to 0 eV": 0.61, "−0.3 to 0 eV": 0.44, "0 to 0.3 eV": 0.44, "0 to 1.5 eV": 0.6}, "shares_at_the_fermi_level_percent": {"Cr 3d": 72, "Y 4d": 15, "C 2p": 8, "the rest": 5}, "states_at_the_fermi_level_per_eV_per_atom_of_its_element": {"Y 4d": 0.28, "Cr 3d": 0.67, "C 2p": 0.072}}, "ground_state": {"method": "r²SCAN", "program": "our DFT code", "energy_above_hull_meV_per_atom": 48, "magnetic_order": "antiferromagnetic"}, "notes_on_the_results": {"notes": ["Part of Y 4d lies far down, among the s bands, which pull its lower mark down to −9.9 eV, and can pull its centre too, which comes out at −3.31 eV, so neither is given as a value.", "Within 1.5 eV of the Fermi level the density of states, per eV and atom and averaged over about 0.1 eV, is highest (0.90) at −1.45 eV. It stays above half of that from −1.58 to −0.43 eV, which reaches beyond those 1.5 eV. Within 1.5 eV of the Fermi level it is lowest (0.35) at +0.05 eV."]}, "run_times": {"this_property": ["Our DFT code, r²SCAN single point with density of states (10 atoms, 8×8×8 k-mesh, 15×15×15 k-mesh for the density of states, spin-polarised): 1.8 min on 16 vCPUs (AMD EPYC)."]}}